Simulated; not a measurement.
{"formula": "Ti4GeSi7", "space_group": "I2_12_12_1", "property": "core-level shift in X-ray photoemission", "of": {"line": "Si 2p", "reference": "silicon, in space group 227"}, "method": {"name": "r²SCAN without spin–orbit coupling, with a core electron lifted to the Fermi level on one atom in a supercell of 24 atoms, and the valence electrons relaxed (ΔSCF). Our own script subtracts the reference crystal's result", "program": "VASP 6.6.1, with our DFT code and pydefect 0.10.1 for a charged supercell's images", "known_error": "In our tests on 43 lines of metals it missed the measured shifts by 0.3 eV on average, and Pd's and Pt's in intermetallics were about 0.6 too high."}, "notes": ["The reference is counted from its valence band's top, so the shift is higher than it would be from its Fermi level, by up to its gap. The reference's hole is corrected for its periodic images, and that is subtracted with it.", "The sites of Si are numbered as the structure lists them, and a value without a site is the mean over its atoms.", "A positive shift is a higher binding energy than the reference's. The initial-state part is from the level's depth in the ground state, and the screening part is positive where the hole is screened less well than in the reference. Satellites, vibrations and surfaces are left out.", "The level's depth is from the crystal's own cell, and the screening part from two runs of the supercell with the same settings, with the hole and without. There the hole's atom is a species of its own, and the others may have softer PAW files.", "The reference was calculated at its measured structure."], "structure": {"cell": {"a": 8.28, "b": 8.553, "c": 9.618}, "sites": [["Ti", "4a", 0.2494, 0, 0.25], ["Ti", "4b", 0.25, 0.5006, 0], ["Ti", "4c", 0, 0.25, 0.3747], ["Ti", "4c", 0, 0.25, 0.8766], ["Ge", "4a", 0.5862, 0, 0.25], ["Si", "4a", 0.9164, 0, 0.25], ["Si", "8d", 0.0894, 0.0015, 0.0031], ["Si", "8d", 0.1624, 0.2509, 0.1257], ["Si", "8d", 0.1633, 0.2461, 0.6218]], "relaxed_in": "r²SCAN", "starting_structure": "an ordered model of a disordered alloy, made by putting other elements into a structure from the Materials Project or the Crystallography Open Database and relaxing it with the learned potential PET-OMat"}, "values": {"binding_energy_from_the_fermi_level_eV": 98.8, "binding_energy_shift_eV": 0.01, "initial_state_part_eV": 0.39, "screening_part_eV": -0.38, "binding_energy_from_the_fermi_level_by_site_eV": {"Si1": 98.81, "Si2": 98.8, "Si3": 98.8, "Si4": 98.81}, "binding_energy_shift_by_site_eV": {"Si1": 0.02, "Si2": 0.01, "Si3": 0.01, "Si4": 0.02}, "initial_state_part_by_site_eV": {"Si1": 0.4, "Si2": 0.38, "Si3": 0.39, "Si4": 0.41}, "screening_part_by_site_eV": {"Si1": -0.38, "Si2": -0.38, "Si3": -0.38, "Si4": -0.39}, "counted_from": "the Fermi level", "reference_counted_from": "the valence band's top"}, "ground_state": {"method": "r²SCAN", "program": "our DFT code", "energy_above_hull_meV_per_atom": 45, "magnetic_order": "none"}, "run_times": {"this_property": ["Our DFT code, r²SCAN DFPT permittivity and Born charges with their ground state (2 atoms, 9×9×9 k-mesh, further k-points of its own for the field's response): 3 s on 4 vCPUs (AMD EPYC).", "pydefect, image-charge correction: 2 s on 4 vCPUs (AMD EPYC).", "Its runs, timed or not, include those on its reference."]}}